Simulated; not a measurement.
{"material": "amorphous Si₀.₇Ti₀.₃O₁.₂₂N₀.₅₂ on GaN", "family": "amorphous insulators on GaN and silicon carbide", "design": {"channel": "GaN", "host": "Si", "guest": "Ti", "share": 0.3, "nitrogen": 0.3}, "what": "one periodic stack of amorphous Si₀.₇Ti₀.₃O₁.₂₂N₀.₅₂ and GaN(0001), with two interfaces", "formula": "Ga120Ti14H18N146O62Si32", "method": "Quenched from the melt with the learned potential PET-MAD, and partly relaxed in r²SCAN with the channel's inner planes held. The barriers use this stack's line-up, HSE06 edges for the channel, and dielectric-dependent PBE0 edges for the vibrating glass. The channel is two mirrored halves, whose backs are capped with hydrogen and face each other across a gap.", "check_against_measurements": {"summary": "Barriers for holes were compared with 18 photoemission values from three groups, mostly of simple oxides on GaN. A change of insulator within one group's values was 0.63 eV off, against 1.03 eV for predicting no change, but among the metal oxides alone it was hardly better than predicting no change. Barriers for electrons failed the same check (1.6 eV off, no better than no change), and oxynitrides, the interface's own dipole and the other properties are unchecked.", "properties": {"barrier for holes": {"bar": "missed, with an error in a change of 0.63 eV, where 0.5 was allowed and predicting no change gives 1.03", "least_change_taken_as_resolved": "0.65 eV"}}, "failed": {"barrier for electrons": "an error in a change of 1.63 eV, against a bar of 0.50 and 1.60 for predicting no change"}}, "known_limit": "Against 12 measured cases on GaN and SiC, ten of this method's conduction edges were within about 0.8 eV, as often high as low. MgO's was about 3 eV too low, and that of an oxide of Al and Ti 1.5 eV too high. So a change in the barrier for electrons between insulators was no better than predicting none.", "caveats": ["By our own rule, a cell is partly crystallised if its cations' strongest Bragg peak is over half a perfect crystal's. Glassy ones have 0.15 to 0.4 of it, and some lie between.", "The hybrid's gaps of these glasses can miss those of real films by about 2 eV either way. Silica's is 9.9 eV against a measured 8.9 (Afanas'ev and Stesmans, 2000), and MgO's barriers on GaN are 2.3 eV for holes and 0.1 for electrons, against a measured 1.2 and 2.8 (Supardan and colleagues, 2019)."], "against_photoemission": "This very pair wasn't compared. In the check's SiO₂ on GaN, the barrier for holes is within 0.1 eV of the median of 2 series of measurements (whose values span 1.2 eV). Nitrogen moves the valence edge, and this design may miss by another amount.", "quench_ps": 13.8, "partly_crystallised": false, "strongest_bragg_peak_of_the_cations": 0.201, "barriers_ev": {"electrons": 1.823, "holes": 0.055}, "r2scan_gap_at_one_k_point_ev": 0.952, "largest_force_left_ev_angstrom": 0.116, "structure_from_learned_potential": {"lattice_angstrom": [[9.567, 5.524, 0.0], [-9.567, 5.524, 0.0], [0.0, 0.0, 47.229]], "sites_fractional": [["Ga", 0.9957, 0.5035, 0.5932], ["Ga", 0.1639, 0.8396, 0.5941], ["Ga", 0.0043, 0.0065, 0.594], ["Ga", 0.1734, 0.3419, 0.5984], ["Ga", 0.3308, 0.6647, 0.5964], ["Ga", 0.3348, 0.168, 0.5915], ["Ga", 0.5059, 0.4998, 0.5944], ["Ga", 0.6722, 0.8364, 0.595], ["Ga", 0.4992, 0.9996, 0.5865], ["Ga", 0.6686, 0.3353, 0.5909], ["Ga", 0.835, 0.676, 0.5953], ["Ga", 0.8384, 0.1712, 0.5936], ["N", 0.1652, 0.6703, 0.5822], ["N", 0.3347, 0.0012, 0.5787], ["N", 0.1712, 0.1754, 0.5806], ["N", 0.3392, 0.5033, 0.5816], ["N", 0.5, 0.832, 0.582], ["N", 0.5027, 0.3329, 0.5788], ["N", 0.6665, 0.6688, 0.5805], ["N", 0.8354, 0.0055, 0.5803], ["N", 0.6684, 0.1672, 0.58], ["N", 0.8311, 0.5044, 0.5798], ["N", 0.0008, 0.8398, 0.5792], ["N", 0.0045, 0.3403, 0.5812], ["Ga", 0.1667, 0.6674, 0.5397], ["Ga", 0.3316, 0.9999, 0.5376], ["Ga", 0.1663, 0.1682, 0.5394], ["Ga", 0.3336, 0.4993, 0.5401], ["Ga", 0.5001, 0.8304, 0.539], ["Ga", 0.5001, 0.3338, 0.5381], ["Ga", 0.6669, 0.6665, 0.5394], ["Ga", 0.834, 0.0004, 0.5392], ["Ga", 0.6687, 0.168, 0.5378], ["Ga", 0.8337, 0.5019, 0.5386], ["Ga", 0.9996, 0.8341, 0.5389], ["Ga", 0.002, 0.3347, 0.5396], ["N", 0.0, 0.5, 0.5255], ["N", 0.1667, 0.8333, 0.5255], ["N", 0.0, 0.0, 0.5255], ["N", 0.1667, 0.3333, 0.5255], ["N", 0.3333, 0.6667, 0.5255], ["N", 0.3333, 0.1667, 0.5255], ["N", 0.5, 0.5, 0.5255], ["N", 0.6667, 0.8333, 0.5255], ["N", 0.5, 0.0, 0.5255], ["N", 0.6667, 0.3333, 0.5255], ["N", 0.8333, 0.6667, 0.5255], ["N", 0.8333, 0.1667, 0.5255], ["Ga", 0.0, 0.5, 0.4841], ["Ga", 0.1667, 0.8333, 0.4841], ["Ga", 0.0, 0.0, 0.4841], ["Ga", 0.1667, 0.3333, 0.4841], ["Ga", 0.3333, 0.6667, 0.4841], ["Ga", 0.3333, 0.1667, 0.4841], ["Ga", 0.5, 0.5, 0.4841], ["Ga", 0.6667, 0.8333, 0.4841], ["Ga", 0.5, 0.0, 0.4841], ["Ga", 0.6667, 0.3333, 0.4841], ["Ga", 0.8333, 0.6667, 0.4841], ["Ga", 0.8333, 0.1667, 0.4841], ["N", 0.1667, 0.6667, 0.4705], ["N", 0.3333, 1.0, 0.4705], ["N", 0.1667, 0.1667, 0.4705], ["N", 0.3333, 0.5, 0.4705], ["N", 0.5, 0.8333, 0.4705], ["N", 0.5, 0.3333, 0.4705], ["N", 0.6667, 0.6667, 0.4705], ["N", 0.8333, 1.0, 0.4705], ["N", 0.6667, 0.1667, 0.4705], ["N", 0.8333, 0.5, 0.4705], ["N", 0.0, 0.8333, 0.4705], ["N", 1.0, 0.3333, 0.4705], ["Ga", 0.1667, 0.6667, 0.4291], ["Ga", 0.3333, 1.0, 0.4291], ["Ga", 0.1667, 0.1667, 0.4291], ["Ga", 0.3333, 0.5, 0.4291], ["Ga", 0.5, 0.8333, 0.4291], ["Ga", 0.5, 0.3333, 0.4291], ["Ga", 0.6667, 0.6667, 0.4291], ["Ga", 0.8333, 1.0, 0.4291], ["Ga", 0.6667, 0.1667, 0.4291], ["Ga", 0.8333, 0.5, 0.4291], ["Ga", 0.0, 0.8333, 0.4291], ["Ga", 1.0, 0.3333, 0.4291], ["N", 0.0, 0.5, 0.4156], ["N", 0.1667, 0.8333, 0.4156], ["N", 0.0, 0.0, 0.4156], ["N", 0.1667, 0.3333, 0.4156], ["N", 0.3333, 0.6667, 0.4156], ["N", 0.3333, 0.1667, 0.4156], ["N", 0.5, 0.5, 0.4156], ["N", 0.6667, 0.8333, 0.4156], ["N", 0.5, 0.0, 0.4156], ["N", 0.6667, 0.3333, 0.4156], ["N", 0.8333, 0.6667, 0.4156], ["N", 0.8333, 0.1667, 0.4156], ["Ga", 0.0, 0.5, 0.3741], ["Ga", 0.1667, 0.8333, 0.3741], ["Ga", 0.0, 0.0, 0.3741], ["Ga", 0.1667, 0.3333, 0.3741], ["Ga", 0.3333, 0.6667, 0.3741], ["Ga", 0.3333, 0.1667, 0.3741], ["Ga", 0.5, 0.5, 0.3741], ["Ga", 0.6667, 0.8333, 0.3741], ["Ga", 0.5, 0.0, 0.3741], ["Ga", 0.6667, 0.3333, 0.3741], ["Ga", 0.8333, 0.6667, 0.3741], ["Ga", 0.8333, 0.1667, 0.3741], ["N", 0.1667, 0.6667, 0.3606], ["N", 0.3333, 1.0, 0.3606], ["N", 0.1667, 0.1667, 0.3606], ["N", 0.3333, 0.5, 0.3606], ["N", 0.5, 0.8333, 0.3606], ["N", 0.5, 0.3333, 0.3606], ["N", 0.6667, 0.6667, 0.3606], ["N", 0.8333, 1.0, 0.3606], ["N", 0.6667, 0.1667, 0.3606], ["N", 0.8333, 0.5, 0.3606], ["N", 0.0, 0.8333, 0.3606], ["N", 1.0, 0.3333, 0.3606], ["H", 0.3333, 1.0, 0.339], ["H", 0.1667, 0.1667, 0.339], ["H", 0.3333, 0.5, 0.339], ["H", 0.5, 0.8333, 0.339], ["H", 0.6667, 0.6667, 0.339], ["H", 0.6667, 0.1667, 0.339], ["H", 0.8333, 0.5, 0.339], ["H", 0.0, 0.8333, 0.339], ["H", 1.0, 0.3333, 0.339], ["Ga", 0.9993, 0.5031, 0.0001], ["Ga", 0.1688, 0.8244, 0.0034], ["Ga", 0.0004, 0.9996, 0.001], ["Ga", 0.1577, 0.3244, 0.997], ["Ga", 0.3356, 0.6548, 0.9997], ["Ga", 0.3332, 0.1645, 0.0036], ["Ga", 0.4996, 0.4989, 0.0013], ["Ga", 0.6696, 0.8318, 0.0007], ["Ga", 0.4915, 0.986, 0.9961], ["Ga", 0.6655, 0.3326, 0.0006], ["Ga", 0.8356, 0.6645, 0.0037], ["Ga", 0.8319, 0.1714, 0.9981], ["N", 0.1696, 0.6576, 0.0152], ["N", 0.3342, 0.9958, 0.0134], ["N", 0.1653, 0.1661, 0.0137], ["N", 0.3256, 0.4867, 0.0134], ["N", 0.5005, 0.8281, 0.0129], ["N", 0.5005, 0.3316, 0.015], ["N", 0.6673, 0.6646, 0.0148], ["N", 0.8341, 0.0058, 0.0129], ["N", 0.6595, 0.1582, 0.0108], ["N", 0.8316, 0.4962, 0.015], ["N", 0.005, 0.8339, 0.0152], ["N", 0.9977, 0.3337, 0.0121], ["Ga", 0.1671, 0.6644, 0.0558], ["Ga", 0.3345, 0.9993, 0.0552], ["Ga", 0.1662, 0.1675, 0.0552], ["Ga", 0.3315, 0.498, 0.0547], ["Ga", 0.4999, 0.8329, 0.0544], ["Ga", 0.5009, 0.3341, 0.0557], ["Ga", 0.6663, 0.6664, 0.0557], ["Ga", 0.8333, 0.0013, 0.0547], ["Ga", 0.6654, 0.1646, 0.0539], ["Ga", 0.8333, 0.4992, 0.0559], ["Ga", 0.0011, 0.8341, 0.056], ["Ga", 0.0002, 0.3335, 0.0543], ["N", 0.0, 0.5, 0.0685], ["N", 0.1667, 0.8333, 0.0685], ["N", 0.0, 0.0, 0.0685], ["N", 0.1667, 0.3333, 0.0685], ["N", 0.3333, 0.6667, 0.0685], ["N", 0.3333, 0.1667, 0.0685], ["N", 0.5, 0.5, 0.0685], ["N", 0.6667, 0.8333, 0.0685], ["N", 0.5, 0.0, 0.0685], ["N", 0.6667, 0.3333, 0.0685], ["N", 0.8333, 0.6667, 0.0685], ["N", 0.8333, 0.1667, 0.0685], ["Ga", 0.0, 0.5, 0.11], ["Ga", 0.1667, 0.8333, 0.11], ["Ga", 0.0, 0.0, 0.11], ["Ga", 0.1667, 0.3333, 0.11], ["Ga", 0.3333, 0.6667, 0.11], ["Ga", 0.3333, 0.1667, 0.11], ["Ga", 0.5, 0.5, 0.11], ["Ga", 0.6667, 0.8333, 0.11], ["Ga", 0.5, 0.0, 0.11], ["Ga", 0.6667, 0.3333, 0.11], ["Ga", 0.8333, 0.6667, 0.11], ["Ga", 0.8333, 0.1667, 0.11], ["N", 0.1667, 0.6667, 0.1235], ["N", 0.3333, 1.0, 0.1235], ["N", 0.1667, 0.1667, 0.1235], ["N", 0.3333, 0.5, 0.1235], ["N", 0.5, 0.8333, 0.1235], ["N", 0.5, 0.3333, 0.1235], ["N", 0.6667, 0.6667, 0.1235], ["N", 0.8333, 1.0, 0.1235], ["N", 0.6667, 0.1667, 0.1235], ["N", 0.8333, 0.5, 0.1235], ["N", 0.0, 0.8333, 0.1235], ["N", 1.0, 0.3333, 0.1235], ["Ga", 0.1667, 0.6667, 0.165], ["Ga", 0.3333, 1.0, 0.165], ["Ga", 0.1667, 0.1667, 0.165], ["Ga", 0.3333, 0.5, 0.165], ["Ga", 0.5, 0.8333, 0.165], ["Ga", 0.5, 0.3333, 0.165], ["Ga", 0.6667, 0.6667, 0.165], ["Ga", 0.8333, 1.0, 0.165], ["Ga", 0.6667, 0.1667, 0.165], ["Ga", 0.8333, 0.5, 0.165], ["Ga", 0.0, 0.8333, 0.165], ["Ga", 1.0, 0.3333, 0.165], ["N", 0.0, 0.5, 0.1785], ["N", 0.1667, 0.8333, 0.1785], ["N", 0.0, 0.0, 0.1785], ["N", 0.1667, 0.3333, 0.1785], ["N", 0.3333, 0.6667, 0.1785], ["N", 0.3333, 0.1667, 0.1785], ["N", 0.5, 0.5, 0.1785], ["N", 0.6667, 0.8333, 0.1785], ["N", 0.5, 0.0, 0.1785], ["N", 0.6667, 0.3333, 0.1785], ["N", 0.8333, 0.6667, 0.1785], ["N", 0.8333, 0.1667, 0.1785], ["Ga", 0.0, 0.5, 0.22], ["Ga", 0.1667, 0.8333, 0.22], ["Ga", 0.0, 0.0, 0.22], ["Ga", 0.1667, 0.3333, 0.22], ["Ga", 0.3333, 0.6667, 0.22], ["Ga", 0.3333, 0.1667, 0.22], ["Ga", 0.5, 0.5, 0.22], ["Ga", 0.6667, 0.8333, 0.22], ["Ga", 0.5, 0.0, 0.22], ["Ga", 0.6667, 0.3333, 0.22], ["Ga", 0.8333, 0.6667, 0.22], ["Ga", 0.8333, 0.1667, 0.22], ["N", 0.1667, 0.6667, 0.2335], ["N", 0.3333, 1.0, 0.2335], ["N", 0.1667, 0.1667, 0.2335], ["N", 0.3333, 0.5, 0.2335], ["N", 0.5, 0.8333, 0.2335], ["N", 0.5, 0.3333, 0.2335], ["N", 0.6667, 0.6667, 0.2335], ["N", 0.8333, 1.0, 0.2335], ["N", 0.6667, 0.1667, 0.2335], ["N", 0.8333, 0.5, 0.2335], ["N", 0.0, 0.8333, 0.2335], ["N", 1.0, 0.3333, 0.2335], ["H", 0.3333, 1.0, 0.2551], ["H", 0.1667, 0.1667, 0.2551], ["H", 0.3333, 0.5, 0.2551], ["H", 0.5, 0.8333, 0.2551], ["H", 0.6667, 0.6667, 0.2551], ["H", 0.6667, 0.1667, 0.2551], ["H", 0.8333, 0.5, 0.2551], ["H", 0.0, 0.8333, 0.2551], ["H", 1.0, 0.3333, 0.2551], ["O", 0.4792, 0.8418, 0.8906], ["Ti", 0.8113, 0.3858, 0.9393], ["Ti", 0.0401, 0.1807, 0.6588], ["O", 0.8799, 0.71, 0.9653], ["O", 0.9381, 0.5158, 0.8627], ["O", 0.3455, 0.1856, 0.9637], ["O", 0.1818, 0.7672, 0.966], ["O", 0.9777, 0.1135, 0.8625], ["O", 0.9312, 0.9223, 0.8261], ["N", 0.0873, 0.6706, 0.7705], ["O", 0.0257, 0.389, 0.9158], ["O", 0.916, 0.4875, 0.633], ["Ti", 0.8099, 0.3163, 0.7201], ["N", 0.0607, 0.6656, 0.673], ["Ti", 0.8528, 0.8772, 0.6551], ["O", 0.4646, 0.3093, 0.9189], ["N", 0.4385, 0.8097, 0.8313], ["Si", 0.1552, 0.8424, 0.7825], ["N", 0.4631, 0.1235, 0.8445], ["Ti", 0.4265, 0.4359, 0.7912], ["Si", 0.1104, 0.2071, 0.7656], ["O", 0.3134, 0.6504, 0.6344], ["N", 0.7115, 0.5612, 0.8713], ["Ti", 0.225, 0.0315, 0.7308], ["O", 0.8912, 0.1218, 0.913], ["Ti", 0.0936, 0.5468, 0.8935], ["N", 0.3521, 0.6471, 0.9592], ["Si", 0.3908, 0.2344, 0.8457], ["Si", 0.7392, 0.5961, 0.7067], ["Si", 0.85, 0.8346, 0.9519], ["O", 0.1194, 0.1102, 0.7401], ["Ti", 0.877, 0.4672, 0.8239], ["Si", 0.4946, 0.3357, 0.952], ["O", 0.0644, 0.3265, 0.7581], ["O", 0.6362, 0.0629, 0.815], ["Si", 0.5409, 0.4976, 0.8588], ["O", 0.5369, 0.4598, 0.631], ["O", 0.1915, 0.9082, 0.6296], ["O", 0.1731, 0.502, 0.6828], ["O", 0.8162, 0.5546, 0.7998], ["O", 0.7924, 0.5422, 0.6797], ["Ti", 0.0212, 0.4641, 0.7678], ["O", 0.4911, 0.2825, 0.6762], ["N", 0.8643, 0.7106, 0.6336], ["O", 0.7806, 0.9356, 0.7354], ["O", 0.3718, 0.181, 0.6305], ["N", 0.2438, 0.614, 0.8658], ["N", 0.5519, 0.8731, 0.7725], ["Si", 0.6595, 0.8304, 0.7576], ["O", 0.8182, 0.3881, 0.7632], ["O", 0.2715, 0.9713, 0.7631], ["N", 0.2705, 0.2955, 0.7814], ["Si", 0.2936, 0.977, 0.8411], ["N", 0.2212, 0.0899, 0.8428], ["O", 0.1798, 0.1746, 0.6759], ["Si", 0.8316, 0.0641, 0.8806], ["Si", 0.3358, 0.3194, 0.9043], ["N", 0.4865, 0.4808, 0.9617], ["O", 0.6009, 0.8738, 0.6952], ["Ti", 0.0256, 0.7121, 0.9388], ["O", 0.648, 0.3087, 0.7188], ["O", 0.1378, 0.9061, 0.9288], ["O", 0.4432, 0.9282, 0.9579], ["Si", 0.2741, 0.5191, 0.6555], ["O", 0.7353, 0.7299, 0.692], ["Si", 0.6346, 0.1464, 0.8428], ["O", 0.7251, 0.115, 0.8676], ["Si", 0.8187, 0.3266, 0.6474], ["N", 0.2254, 0.7186, 0.9152], ["N", 0.0913, 0.819, 0.7234], ["N", 0.6511, 0.3466, 0.9604], ["O", 0.983, 0.0886, 0.785], ["O", 0.8482, 0.2385, 0.9567], ["O", 0.9624, 0.5231, 0.9619], ["Si", 0.7601, 0.9986, 0.7057], ["O", 0.3822, 0.2053, 0.7265], ["O", 0.1005, 0.2718, 0.958], ["O", 0.5838, 0.443, 0.7707], ["Si", 0.4288, 0.569, 0.9403], ["Ti", 0.5492, 0.6919, 0.6997], ["Si", 0.7474, 0.4969, 0.768], ["Si", 0.5124, 0.318, 0.7093], ["O", 0.3639, 0.5391, 0.8138], ["N", 0.02, 0.0364, 0.6337], ["O", 0.731, 0.3436, 0.9021], ["N", 0.9941, 0.9888, 0.9608], ["O", 0.1907, 0.175, 0.9096], ["N", 0.1738, 0.3635, 0.6378], ["Ti", 0.8297, 0.7738, 0.8825], ["Si", 0.3156, 0.7782, 0.8824], ["O", 0.6584, 0.3027, 0.6349], ["N", 0.9294, 0.5817, 0.9112], ["N", 0.0063, 0.5145, 0.725], ["N", 0.3979, 0.3458, 0.8712], ["O", 0.0211, 0.8655, 0.7813], ["Ti", 0.1646, 0.067, 0.9412], ["Si", 0.5675, 0.76, 0.8881], ["O", 0.7622, 0.8176, 0.7821], ["O", 0.271, 0.885, 0.8694], ["O", 0.8562, 0.785, 0.92], ["O", 0.5492, 0.6818, 0.9184], ["Si", 0.5374, 0.9015, 0.805], ["Si", 0.0383, 0.5144, 0.6895], ["Si", 0.1137, 0.8239, 0.6887], ["O", 0.7619, 0.1394, 0.7179], ["O", 0.5006, 0.3919, 0.8274], ["Si", 0.0436, 0.019, 0.8502], ["O", 0.7258, 0.3117, 0.8358], ["N", 0.7402, 0.8812, 0.8816], ["O", 0.0071, 0.8921, 0.8731], ["Si", 0.9094, 0.6186, 0.6537], ["O", 0.2229, 0.8723, 0.8144], ["O", 0.7102, 0.8516, 0.6326], ["Si", 0.9776, 0.2493, 0.9359], ["Si", 0.0036, 0.6629, 0.7386], ["Ti", 0.1882, 0.0348, 0.6539], ["O", 0.2618, 0.9761, 0.6867], ["O", 0.0186, 0.8799, 0.6737], ["Si", 0.5122, 0.3157, 0.6436], ["O", 0.8399, 0.2095, 0.6321], ["O", 0.3232, 0.4488, 0.9173], ["O", 0.5704, 0.4866, 0.711], ["O", 0.5592, 0.6859, 0.7389], ["N", 0.8831, 0.3595, 0.6807], ["Si", 0.3171, 0.7745, 0.948], ["Si", 0.9212, 0.9235, 0.7918], ["Si", 0.8079, 0.4914, 0.885], ["O", 0.4182, 0.5709, 0.6746], ["N", 0.8765, 0.0372, 0.6794], ["Si", 0.3804, 0.6432, 0.8397], ["N", 0.5085, 0.6338, 0.8613], ["O", 0.0014, 0.4375, 0.8071], ["O", 0.7097, 0.8245, 0.9631], ["N", 0.8228, 0.6081, 0.7388]]}, "structure_after_r2scan": {"lattice_angstrom": [[9.567, 5.524, 0.0], [-9.567, 5.524, 0.0], [0.0, 0.0, 47.229]], "sites_fractional": [["Ga", 0.9967, 0.5028, 0.5936], ["Ga", 0.1653, 0.8395, 0.5943], ["Ga", 0.0056, 0.0061, 0.5945], ["Ga", 0.1744, 0.3417, 0.5985], ["Ga", 0.3318, 0.6639, 0.5964], ["Ga", 0.3359, 0.1681, 0.5915], ["Ga", 0.5071, 0.4996, 0.5945], ["Ga", 0.6738, 0.8359, 0.5957], ["Ga", 0.5, 0.9999, 0.5873], ["Ga", 0.6695, 0.3353, 0.5915], ["Ga", 0.8368, 0.6754, 0.5957], ["Ga", 0.8386, 0.1706, 0.5936], ["N", 0.1661, 0.6697, 0.5822], ["N", 0.336, 0.0017, 0.5786], ["N", 0.172, 0.175, 0.5807], ["N", 0.3404, 0.503, 0.5815], ["N", 0.5016, 0.8323, 0.5822], ["N", 0.5042, 0.3331, 0.5788], ["N", 0.6682, 0.6687, 0.5807], ["N", 0.8365, 0.0051, 0.5805], ["N", 0.669, 0.1675, 0.58], ["N", 0.8324, 0.5037, 0.58], ["N", 0.0021, 0.8399, 0.5794], ["N", 0.005, 0.3399, 0.5812], ["Ga", 0.1666, 0.6672, 0.54], ["Ga", 0.3319, 1.0, 0.5378], ["Ga", 0.1663, 0.1683, 0.5397], ["Ga", 0.3338, 0.4992, 0.5403], ["Ga", 0.5003, 0.8306, 0.5393], ["Ga", 0.5003, 0.3339, 0.5383], ["Ga", 0.6671, 0.6666, 0.5398], ["Ga", 0.8341, 0.0003, 0.5395], ["Ga", 0.6685, 0.168, 0.5381], ["Ga", 0.8337, 0.5019, 0.5389], ["Ga", 0.9997, 0.8343, 0.5392], ["Ga", 0.0021, 0.3348, 0.5398], ["N", 0.0, 0.5, 0.5255], ["N", 0.1667, 0.8333, 0.5255], ["N", 0.0, 0.0, 0.5255], ["N", 0.1667, 0.3333, 0.5255], ["N", 0.3333, 0.6667, 0.5255], ["N", 0.3333, 0.1667, 0.5255], ["N", 0.5, 0.5, 0.5255], ["N", 0.6667, 0.8333, 0.5255], ["N", 0.5, 0.0, 0.5255], ["N", 0.6667, 0.3333, 0.5255], ["N", 0.8333, 0.6667, 0.5255], ["N", 0.8333, 0.1667, 0.5255], ["Ga", 0.0, 0.5, 0.4841], ["Ga", 0.1667, 0.8333, 0.4841], ["Ga", 0.0, 0.0, 0.4841], ["Ga", 0.1667, 0.3333, 0.4841], ["Ga", 0.3333, 0.6667, 0.4841], ["Ga", 0.3333, 0.1667, 0.4841], ["Ga", 0.5, 0.5, 0.4841], ["Ga", 0.6667, 0.8333, 0.4841], ["Ga", 0.5, 0.0, 0.4841], ["Ga", 0.6667, 0.3333, 0.4841], ["Ga", 0.8333, 0.6667, 0.4841], ["Ga", 0.8333, 0.1667, 0.4841], ["N", 0.1667, 0.6667, 0.4705], ["N", 0.3333, 1.0, 0.4705], ["N", 0.1667, 0.1667, 0.4705], ["N", 0.3333, 0.5, 0.4705], ["N", 0.5, 0.8333, 0.4705], ["N", 0.5, 0.3333, 0.4705], ["N", 0.6667, 0.6667, 0.4705], ["N", 0.8333, 1.0, 0.4705], ["N", 0.6667, 0.1667, 0.4705], ["N", 0.8333, 0.5, 0.4705], ["N", 0.0, 0.8333, 0.4705], ["N", 1.0, 0.3333, 0.4705], ["Ga", 0.1667, 0.6667, 0.4291], ["Ga", 0.3333, 1.0, 0.4291], ["Ga", 0.1667, 0.1667, 0.4291], ["Ga", 0.3333, 0.5, 0.4291], ["Ga", 0.5, 0.8333, 0.4291], ["Ga", 0.5, 0.3333, 0.4291], ["Ga", 0.6667, 0.6667, 0.4291], ["Ga", 0.8333, 1.0, 0.4291], ["Ga", 0.6667, 0.1667, 0.4291], ["Ga", 0.8333, 0.5, 0.4291], ["Ga", 0.0, 0.8333, 0.4291], ["Ga", 1.0, 0.3333, 0.4291], ["N", 0.0, 0.5, 0.4156], ["N", 0.1667, 0.8333, 0.4156], ["N", 0.0, 0.0, 0.4156], ["N", 0.1667, 0.3333, 0.4156], ["N", 0.3333, 0.6667, 0.4156], ["N", 0.3333, 0.1667, 0.4156], ["N", 0.5, 0.5, 0.4156], ["N", 0.6667, 0.8333, 0.4156], ["N", 0.5, 0.0, 0.4156], ["N", 0.6667, 0.3333, 0.4156], ["N", 0.8333, 0.6667, 0.4156], ["N", 0.8333, 0.1667, 0.4156], ["Ga", 0.0, 0.5, 0.3741], ["Ga", 0.1667, 0.8333, 0.3741], ["Ga", 0.0, 0.0, 0.3741], ["Ga", 0.1667, 0.3333, 0.3741], ["Ga", 0.3333, 0.6667, 0.3741], ["Ga", 0.3333, 0.1667, 0.3741], ["Ga", 0.5, 0.5, 0.3741], ["Ga", 0.6667, 0.8333, 0.3741], ["Ga", 0.5, 0.0, 0.3741], ["Ga", 0.6667, 0.3333, 0.3741], ["Ga", 0.8333, 0.6667, 0.3741], ["Ga", 0.8333, 0.1667, 0.3741], ["N", 0.1667, 0.6667, 0.3606], ["N", 0.3333, 1.0, 0.3606], ["N", 0.1667, 0.1667, 0.3606], ["N", 0.3333, 0.5, 0.3606], ["N", 0.5, 0.8333, 0.3606], ["N", 0.5, 0.3333, 0.3606], ["N", 0.6667, 0.6667, 0.3606], ["N", 0.8333, 1.0, 0.3606], ["N", 0.6667, 0.1667, 0.3606], ["N", 0.8333, 0.5, 0.3606], ["N", 0.0, 0.8333, 0.3606], ["N", 1.0, 0.3333, 0.3606], ["H", 0.3333, 1.0, 0.339], ["H", 0.1667, 0.1667, 0.339], ["H", 0.3333, 0.5, 0.339], ["H", 0.5, 0.8333, 0.339], ["H", 0.6667, 0.6667, 0.339], ["H", 0.6667, 0.1667, 0.339], ["H", 0.8333, 0.5, 0.339], ["H", 0.0, 0.8333, 0.339], ["H", 1.0, 0.3333, 0.339], ["Ga", 0.997, 0.5029, 0.9995], ["Ga", 0.1663, 0.8243, 0.0032], ["Ga", 0.9989, 0.0, 0.0006], ["Ga", 0.1552, 0.3246, 0.9969], ["Ga", 0.3331, 0.6545, 0.9995], ["Ga", 0.3317, 0.1646, 0.0033], ["Ga", 0.497, 0.4987, 0.001], ["Ga", 0.6681, 0.8321, 0.0006], ["Ga", 0.4891, 0.985, 0.9957], ["Ga", 0.6632, 0.3327, 0.0001], ["Ga", 0.8337, 0.6645, 0.0033], ["Ga", 0.8297, 0.1715, 0.9977], ["N", 0.1675, 0.6577, 0.015], ["N", 0.3325, 0.9959, 0.0133], ["N", 0.164, 0.1664, 0.0135], ["N", 0.3238, 0.487, 0.0136], ["N", 0.4988, 0.8279, 0.0129], ["N", 0.4984, 0.3317, 0.0149], ["N", 0.6656, 0.6644, 0.0147], ["N", 0.8328, 0.0063, 0.013], ["N", 0.6573, 0.1582, 0.0107], ["N", 0.8299, 0.4963, 0.0148], ["N", 0.003, 0.8337, 0.0151], ["N", 0.9956, 0.334, 0.0122], ["Ga", 0.1668, 0.6644, 0.0555], ["Ga", 0.3344, 0.9994, 0.055], ["Ga", 0.166, 0.1676, 0.0549], ["Ga", 0.3312, 0.4979, 0.0546], ["Ga", 0.4998, 0.833, 0.0543], ["Ga", 0.5007, 0.3341, 0.0556], ["Ga", 0.6661, 0.6664, 0.0555], ["Ga", 0.8332, 0.0015, 0.0545], ["Ga", 0.665, 0.1645, 0.0536], ["Ga", 0.8332, 0.4992, 0.0556], ["Ga", 0.0008, 0.8341, 0.0558], ["Ga", 1.0, 0.3337, 0.0541], ["N", 0.0, 0.5, 0.0685], ["N", 0.1667, 0.8333, 0.0685], ["N", 0.0, 0.0, 0.0685], ["N", 0.1667, 0.3333, 0.0685], ["N", 0.3333, 0.6667, 0.0685], ["N", 0.3333, 0.1667, 0.0685], ["N", 0.5, 0.5, 0.0685], ["N", 0.6667, 0.8333, 0.0685], ["N", 0.5, 0.0, 0.0685], ["N", 0.6667, 0.3333, 0.0685], ["N", 0.8333, 0.6667, 0.0685], ["N", 0.8333, 0.1667, 0.0685], ["Ga", 0.0, 0.5, 0.11], ["Ga", 0.1667, 0.8333, 0.11], ["Ga", 0.0, 0.0, 0.11], ["Ga", 0.1667, 0.3333, 0.11], ["Ga", 0.3333, 0.6667, 0.11], ["Ga", 0.3333, 0.1667, 0.11], ["Ga", 0.5, 0.5, 0.11], ["Ga", 0.6667, 0.8333, 0.11], ["Ga", 0.5, 0.0, 0.11], ["Ga", 0.6667, 0.3333, 0.11], ["Ga", 0.8333, 0.6667, 0.11], ["Ga", 0.8333, 0.1667, 0.11], ["N", 0.1667, 0.6667, 0.1235], ["N", 0.3333, 1.0, 0.1235], ["N", 0.1667, 0.1667, 0.1235], ["N", 0.3333, 0.5, 0.1235], ["N", 0.5, 0.8333, 0.1235], ["N", 0.5, 0.3333, 0.1235], ["N", 0.6667, 0.6667, 0.1235], ["N", 0.8333, 1.0, 0.1235], ["N", 0.6667, 0.1667, 0.1235], ["N", 0.8333, 0.5, 0.1235], ["N", 0.0, 0.8333, 0.1235], ["N", 1.0, 0.3333, 0.1235], ["Ga", 0.1667, 0.6667, 0.165], ["Ga", 0.3333, 1.0, 0.165], ["Ga", 0.1667, 0.1667, 0.165], ["Ga", 0.3333, 0.5, 0.165], ["Ga", 0.5, 0.8333, 0.165], ["Ga", 0.5, 0.3333, 0.165], ["Ga", 0.6667, 0.6667, 0.165], ["Ga", 0.8333, 1.0, 0.165], ["Ga", 0.6667, 0.1667, 0.165], ["Ga", 0.8333, 0.5, 0.165], ["Ga", 0.0, 0.8333, 0.165], ["Ga", 1.0, 0.3333, 0.165], ["N", 0.0, 0.5, 0.1785], ["N", 0.1667, 0.8333, 0.1785], ["N", 0.0, 0.0, 0.1785], ["N", 0.1667, 0.3333, 0.1785], ["N", 0.3333, 0.6667, 0.1785], ["N", 0.3333, 0.1667, 0.1785], ["N", 0.5, 0.5, 0.1785], ["N", 0.6667, 0.8333, 0.1785], ["N", 0.5, 0.0, 0.1785], ["N", 0.6667, 0.3333, 0.1785], ["N", 0.8333, 0.6667, 0.1785], ["N", 0.8333, 0.1667, 0.1785], ["Ga", 0.0, 0.5, 0.22], ["Ga", 0.1667, 0.8333, 0.22], ["Ga", 0.0, 0.0, 0.22], ["Ga", 0.1667, 0.3333, 0.22], ["Ga", 0.3333, 0.6667, 0.22], ["Ga", 0.3333, 0.1667, 0.22], ["Ga", 0.5, 0.5, 0.22], ["Ga", 0.6667, 0.8333, 0.22], ["Ga", 0.5, 0.0, 0.22], ["Ga", 0.6667, 0.3333, 0.22], ["Ga", 0.8333, 0.6667, 0.22], ["Ga", 0.8333, 0.1667, 0.22], ["N", 0.1667, 0.6667, 0.2335], ["N", 0.3333, 1.0, 0.2335], ["N", 0.1667, 0.1667, 0.2335], ["N", 0.3333, 0.5, 0.2335], ["N", 0.5, 0.8333, 0.2335], ["N", 0.5, 0.3333, 0.2335], ["N", 0.6667, 0.6667, 0.2335], ["N", 0.8333, 1.0, 0.2335], ["N", 0.6667, 0.1667, 0.2335], ["N", 0.8333, 0.5, 0.2335], ["N", 0.0, 0.8333, 0.2335], ["N", 1.0, 0.3333, 0.2335], ["H", 0.3333, 1.0, 0.2551], ["H", 0.1667, 0.1667, 0.2551], ["H", 0.3333, 0.5, 0.2551], ["H", 0.5, 0.8333, 0.2551], ["H", 0.6667, 0.6667, 0.2551], ["H", 0.6667, 0.1667, 0.2551], ["H", 0.8333, 0.5, 0.2551], ["H", 0.0, 0.8333, 0.2551], ["H", 1.0, 0.3333, 0.2551], ["O", 0.4679, 0.8354, 0.8904], ["Ti", 0.8064, 0.3844, 0.9387], ["Ti", 0.0479, 0.1792, 0.6593], ["O", 0.8756, 0.7078, 0.965], ["O", 0.9308, 0.5096, 0.863], ["O", 0.3419, 0.1817, 0.9633], ["O", 0.1783, 0.771, 0.9659], ["O", 0.9665, 0.1086, 0.8622], ["O", 0.9248, 0.9148, 0.8263], ["N", 0.0869, 0.6637, 0.7715], ["O", 0.0135, 0.3824, 0.9159], ["O", 0.9186, 0.4852, 0.6331], ["Ti", 0.8126, 0.3126, 0.7205], ["N", 0.0622, 0.6621, 0.6735], ["Ti", 0.8588, 0.876, 0.6555], ["O", 0.4571, 0.3099, 0.9186], ["N", 0.4267, 0.7994, 0.8306], ["Si", 0.1533, 0.8344, 0.7836], ["N", 0.4536, 0.1192, 0.8458], ["Ti", 0.4263, 0.4301, 0.7915], ["Si", 0.1131, 0.2001, 0.7661], ["O", 0.3162, 0.6475, 0.6343], ["N", 0.703, 0.5566, 0.8717], ["Ti", 0.2271, 0.0248, 0.7323], ["O", 0.8841, 0.1161, 0.9133], ["Ti", 0.0848, 0.5401, 0.8934], ["N", 0.3444, 0.6444, 0.9591], ["Si", 0.3816, 0.2301, 0.8462], ["Si", 0.7402, 0.5904, 0.7071], ["Si", 0.8464, 0.8327, 0.9517], ["O", 0.1205, 0.1035, 0.7403], ["Ti", 0.8728, 0.458, 0.824], ["Si", 0.4892, 0.3343, 0.9516], ["O", 0.0694, 0.3214, 0.7587], ["O", 0.6249, 0.0563, 0.8161], ["Si", 0.532, 0.4928, 0.8591], ["O", 0.5375, 0.4589, 0.631], ["O", 0.1972, 0.9061, 0.6298], ["O", 0.1777, 0.501, 0.683], ["O", 0.8158, 0.5481, 0.8], ["O", 0.7929, 0.5385, 0.6796], ["Ti", 0.0241, 0.4575, 0.7681], ["O", 0.489, 0.2784, 0.6761], ["N", 0.8703, 0.7099, 0.6338], ["O", 0.7824, 0.9309, 0.7354], ["O", 0.3745, 0.1803, 0.6302], ["N", 0.2334, 0.6073, 0.8659], ["N", 0.5554, 0.8701, 0.7732], ["Si", 0.6606, 0.8264, 0.7577], ["O", 0.8181, 0.3811, 0.7629], ["O", 0.2718, 0.9637, 0.7645], ["N", 0.2734, 0.2851, 0.7821], ["Si", 0.2846, 0.9729, 0.8422], ["N", 0.2123, 0.0855, 0.8434], ["O", 0.1883, 0.1731, 0.6758], ["Si", 0.822, 0.0587, 0.8809], ["Si", 0.3262, 0.3173, 0.9043], ["N", 0.4774, 0.4773, 0.9616], ["O", 0.6065, 0.8741, 0.6944], ["Ti", 0.0207, 0.7072, 0.9384], ["O", 0.6482, 0.2989, 0.7176], ["O", 0.1289, 0.9004, 0.9275], ["O", 0.4384, 0.9256, 0.9578], ["Si", 0.2777, 0.517, 0.6557], ["O", 0.7369, 0.725, 0.6927], ["Si", 0.6245, 0.1412, 0.8438], ["O", 0.716, 0.1107, 0.8685], ["Si", 0.8215, 0.3252, 0.6478], ["N", 0.2151, 0.7129, 0.9155], ["N", 0.096, 0.8137, 0.7239], ["N", 0.6465, 0.347, 0.9601], ["O", 0.984, 0.0815, 0.7851], ["O", 0.8412, 0.2345, 0.957], ["O", 0.9607, 0.5224, 0.9614], ["Si", 0.7652, 0.9962, 0.7058], ["O", 0.3837, 0.1979, 0.7266], ["O", 0.0938, 0.2706, 0.9583], ["O", 0.5834, 0.434, 0.771], ["Si", 0.4201, 0.5655, 0.9401], ["Ti", 0.5523, 0.692, 0.6996], ["Si", 0.7474, 0.4896, 0.7681], ["Si", 0.5131, 0.3111, 0.7093], ["O", 0.3555, 0.5286, 0.8137], ["N", 0.0226, 0.0339, 0.634], ["O", 0.7236, 0.3396, 0.9024], ["N", 0.9922, 0.9868, 0.9606], ["O", 0.1825, 0.1715, 0.9098], ["N", 0.1757, 0.3613, 0.6379], ["Ti", 0.8199, 0.7696, 0.8822], ["Si", 0.3045, 0.7715, 0.8823], ["O", 0.6601, 0.3031, 0.635], ["N", 0.9198, 0.5763, 0.9113], ["N", 0.0102, 0.5103, 0.7254], ["N", 0.3856, 0.3427, 0.8712], ["O", 0.0192, 0.857, 0.7817], ["Ti", 0.1615, 0.0615, 0.9406], ["Si", 0.5567, 0.7544, 0.8878], ["O", 0.7624, 0.809, 0.7815], ["O", 0.2589, 0.8786, 0.8702], ["O", 0.8465, 0.7816, 0.9198], ["O", 0.5404, 0.6771, 0.9182], ["Si", 0.5319, 0.8958, 0.8053], ["Si", 0.0422, 0.5116, 0.6899], ["Si", 0.1174, 0.8207, 0.6893], ["O", 0.767, 0.1363, 0.7179], ["O", 0.4955, 0.3865, 0.8281], ["Si", 0.0344, 0.0148, 0.8504], ["O", 0.7177, 0.3064, 0.8368], ["N", 0.73, 0.8765, 0.8815], ["O", 0.9973, 0.8888, 0.8736], ["Si", 0.9122, 0.6163, 0.6542], ["O", 0.2164, 0.8667, 0.8158], ["O", 0.7149, 0.8491, 0.6329], ["Si", 0.9696, 0.2439, 0.9361], ["Si", 0.0062, 0.6576, 0.7393], ["Ti", 0.1963, 0.0318, 0.6546], ["O", 0.2664, 0.9705, 0.6867], ["O", 0.0241, 0.8792, 0.6742], ["Si", 0.5136, 0.3151, 0.6438], ["O", 0.8373, 0.2064, 0.6318], ["O", 0.3122, 0.4456, 0.9174], ["O", 0.5721, 0.4796, 0.7116], ["O", 0.5597, 0.6838, 0.7384], ["N", 0.8881, 0.3578, 0.6808], ["Si", 0.3102, 0.7725, 0.9478], ["Si", 0.9199, 0.9161, 0.7919], ["Si", 0.7996, 0.4865, 0.8849], ["O", 0.4227, 0.5681, 0.6743], ["N", 0.8839, 0.0352, 0.6798], ["Si", 0.3709, 0.6343, 0.8392], ["N", 0.4998, 0.629, 0.8611], ["O", 0.9945, 0.4244, 0.8072], ["O", 0.707, 0.8248, 0.9632], ["N", 0.8243, 0.601, 0.739]]}, "definitions": "The barrier for holes is the channel's valence edge less the insulator's, and that for electrons is the insulator's conduction edge less the channel's. By our own rule, the glass's valence edge passes over one filled level for every 20 anions, which in oxides usually puts it 0.2 to 0.7 eV under the highest, and with nitrogen can put it further. Its conduction edge passes over up to as many empty levels that are spread over fewer than ten atoms.", "run_times": ["r²SCAN and HSE06 on the channel's crystal (4 atoms): 11 s on 16 vCPUs (Intel Xeon).", "melt, quench and vibrations of the glass with PET-MAD, 6 runs (118 atoms): 959 to 1,704 s each on 4 vCPUs (Intel Xeon).", "r²SCAN relaxation of the glass in the DFT code, 6 runs (118 atoms): 251 to 644 s each on 16 vCPUs (Intel Xeon).", "levels of the glass in the DFT code, once with HSE06 and twice with dielectric-dependent PBE0, 6 runs (118 atoms): 392 to 620 s each on 16 vCPUs (Intel Xeon).", "melt and quench of the insulator on the channel with PET-MAD, 10 runs (302 atoms): 765 to 1,683 s each on 16 vCPUs (AMD EPYC, Intel Xeon).", "r²SCAN relaxation of the stack in the DFT code, 10 runs (392 atoms): 387 to 962 s each on 16 vCPUs (Intel Xeon)."]}